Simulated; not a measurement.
{"formula": "Sr8GaRh3O16", "space_group": "I-42m", "property": "electric field gradients and quadrupole couplings", "method": {"name": "r²SCAN", "program": "dft", "known_error": "In our tests on 74 crystals, none a known magnet or with a U, 83 quadrupole couplings lay typically 10% from the measured ones, but small ones can be far off, and in four salts with nearly degenerate d orbitals Fe's Mössbauer splittings were mostly 1.6 to 3 times too large."}, "notes": ["The gradients are for atoms at rest. Vzz is the tensor's principal value of largest size. A coupling is the size of eQVzz/h, for the isotope's tabulated quadrupole moment Q (Stone, IAEA, INDC(NDS)-0833, 2021). A site's number counts its element's sites in the structure's order.", "The remaining notes are on the crystal's structure and ground state.", "Without a U, r²SCAN can turn an insulating oxide or halide with moments into a metal.", "r²SCAN can give a metal moments that are too large, or that the real one lacks, and can choose the wrong order."], "caution": "Some of these results are doubtful; see the notes after them.", "structure": {"cell": {"a": 5.486, "c": 25.354}, "sites": [["Sr", "4e", 0, 0, 0.1744], ["Sr", "4e", 0, 0, 0.3242], ["Sr", "8h", 0, 0.5, 0.0709], ["Ga", "2a", 0, 0, 0], ["Rh", "2b", 0, 0, 0.5], ["Rh", "4d", 0, 0.5, 0.25], ["O", "4e", 0, 0, 0.0778], ["O", "4e", 0, 0, 0.421], ["O", "8h", 0, 0.5, 0.1691], ["O", "8i", 0.2052, 0.2052, 0.2498], ["O", "8i", 0.2485, 0.2485, 0.5]], "relaxed_in": "r²SCAN", "starting_structure": "a guess, made by putting other elements into another crystal's structure, and relaxing or resizing it with learned potentials"}, "values": {"sites": {"Sr1": {"Vzz_1e21_V_per_m2": -7.41, "asymmetry": 0.76, "isotope": "87Sr", "quadrupole_coupling_size_MHz": 54.6, "highest_NQR_line_MHz": 8.66}, "Sr2": {"Vzz_1e21_V_per_m2": 5.92, "asymmetry": 0.97, "isotope": "87Sr", "quadrupole_coupling_size_MHz": 43.7, "highest_NQR_line_MHz": 6.69}, "Sr3": {"Vzz_1e21_V_per_m2": 2.52, "asymmetry": 0.71, "isotope": "87Sr", "quadrupole_coupling_size_MHz": 18.6, "highest_NQR_line_MHz": 2.97}, "Ga": {"Vzz_1e21_V_per_m2": -5.52, "asymmetry": 0.4, "Vzz_axis": "along c (towards a neighbouring O)", "isotope": "69Ga", "quadrupole_coupling_size_MHz": 22.8, "highest_NQR_line_MHz": 11.7}, "Rh1": {"Vzz_1e21_V_per_m2": -10.9, "asymmetry": 0.24}, "Rh2": {"Vzz_1e21_V_per_m2": 2.64, "asymmetry": 0.14}, "O1": {"Vzz_1e21_V_per_m2": 3.51, "asymmetry": 0.24, "isotope": "17O", "quadrupole_coupling_size_MHz": 2.17, "highest_NQR_line_MHz": 0.645}, "O2": {"Vzz_1e21_V_per_m2": 8.22, "asymmetry": 0.23, "isotope": "17O", "quadrupole_coupling_size_MHz": 5.09, "highest_NQR_line_MHz": 1.51}, "O3": {"Vzz_1e21_V_per_m2": 9.03, "asymmetry": 0.02, "isotope": "17O", "quadrupole_coupling_size_MHz": 5.59, "highest_NQR_line_MHz": 1.68}, "O4": {"Vzz_1e21_V_per_m2": 12.6, "asymmetry": 0.18, "isotope": "17O", "quadrupole_coupling_size_MHz": 7.79, "highest_NQR_line_MHz": 2.32}, "O5": {"Vzz_1e21_V_per_m2": 10.9, "asymmetry": 0.17, "isotope": "17O", "quadrupole_coupling_size_MHz": 6.74, "highest_NQR_line_MHz": 2.01}}}, "ground_state": {"method": "r²SCAN", "program": "dft", "energy_above_hull_meV_per_atom": 0, "magnetic_order": "antiferromagnetic", "kind_of_order_is_decided_in_this_method": false}, "notes_on_the_results": {"notes": ["By Löwdin's projections, Ga's p orbital along the axis of Vzz holds 0.48 electrons, and the two across it 0.45 each on average. These counts move charge from anions to cations, so they compare only between sites with like neighbours, and to about 0.03 electron. In our tests an imbalance of under 0.2 electron followed the gradient poorly.", "At Sr1, Sr2, Sr3, Rh1, Rh2, O1, O2, O3, O4 and O5, a coarser mesh of k-points may change the gradient by up to a quarter, or by 0.04 × 10²¹ V/m² where it is small.", "The gradients are those of the magnetic state, whose order, uneven filling of the orbitals or slight distortion can give a site a gradient or an asymmetry that the structure's symmetry forbids. Where it makes a site's atoms differ, the largest is given. Vzz runs from −5.91 to +5.92 at Sr2 and from +9.2 to +10.9 at O5. An NQR line leaves out the hyperfine field of that order, which would split it.", "Where the asymmetry is near 1, Vzz's sign and axis say little.", "The remaining notes are on the crystal's structure and ground state.", "The magnetic order is undecided, since the lowest states are too close to rank with confidence.", "In its magnetic order, a distortion strains the crystal by up to 0.3% and shifts atoms by up to 0.01 Å, which is averaged out in the structure that is given.", "The ground state leaves out spin–orbit coupling, which is strong on Rh, and can change or remove the moments, and with them the order and any gap."]}, "run_times": {"this_property": ["r²SCAN single point with electric field gradients, 2 runs (56 atoms, spin-polarised): 4.6 min (64 k-points) and 13 min (128 k-points) on 16 vCPUs (AMD EPYC).", "r²SCAN single point (56 atoms, 196 k-points, spin-polarised): 26 min on 16 vCPUs (AMD EPYC).", "Together these used 12 vCPU-hours."]}}